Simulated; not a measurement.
{"formula": "Y6Al2Sb", "space_group": "Immm", "property": "Bader charges", "method": {"name": "r²SCAN, with Bader's analysis of the density", "program": "our DFT code", "known_error": "In our tests on over 100 crystals, our DFT code's and VASP's mean charges of an element differed by 0.01 e in the median, and by about 0.3 e at most, in perchlorates, where our DFT code's match a calculation with all the electrons."}, "notes": ["Sites are numbered by element in the order of the structure's list, and are given only where an element's atoms differ by 0.05 e or more.", "A Bader charge is not an oxidation state: in a salt it's usually smaller, and in an alloy it also counts how the atoms share the space.", "Our own script averages the atoms' charges, and gives any maximum of the density on a bond between two like atoms of a non-metal or metalloid to those atoms.", "Electrons between the atoms, as in an electride, count as an atom's unless the density has a maximum there.", "The values leave out spin–orbit coupling."], "caution": "The crystal's structure or ground state is in some doubt; see the notes after the results.", "structure": {"cell": {"a": 9.545, "b": 9.733, "c": 10.943}, "sites": [["Y", "8l", 0, 0.2015, 0.1764], ["Y", "8m", 0.3038, 0, 0.2407], ["Y", "8n", 0.3123, 0.281, 0], ["Al", "4e", 0.1438, 0, 0], ["Al", "4i", 0, 0, 0.3811], ["Sb", "2b", 0, 0.5, 0.5], ["Sb", "2d", 0.5, 0, 0.5]], "relaxed_in": "r²SCAN", "starting_structure": "a calculated one from the Alexandria database"}, "values": {"mean_charges_e": {"Y": 1.06, "Al": -2.08, "Sb": -2.18}, "charges_of_unlike_sites_e": {"Y1": 1.0, "Y2": 0.93, "Y3": 1.24, "Al1": -2.01, "Al2": -2.15, "Sb1": -2.08, "Sb2": -2.27}, "mean_basin_volumes_Å3": {"Y": 23.2, "Al": 34.5, "Sb": 45.8}}, "ground_state": {"method": "r²SCAN", "program": "our DFT code", "energy_above_hull_meV_per_atom": 85, "magnetic_order": "antiferromagnetic"}, "notes_on_the_results": {"notes": ["The remaining notes are on the crystal's structure and ground state.", "DFT often gives a metal weak moments that the real one lacks, so this one's may not be real."]}, "run_times": {"this_property": ["Our DFT code, r²SCAN single point with Bader charges (36 atoms, 96 k-points, spin-polarised): 1.8 min on 16 vCPUs (AMD EPYC)."]}}